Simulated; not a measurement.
{"subject": "Diffusion of one Re adatom on W(110), with half a layer of O in threefold hollows (2×1)", "series": ["Adatoms on W(110), with half a layer of O in threefold hollows (2×1), in which the adatom changes"], "substrate": "The cell has W₆₄O₈ and one adatom, in 10.95 × 10.95 Å at 109°, and is 23.4 Å high. The slab was cut from the bulk crystal, with 4 atomic layers. The lowest 2 are held at the bulk's places. Its lattice constants are r²SCAN+rVV10's. The clean slab was relaxed in each semilocal method, also from one random shake, which found nothing lower by over 0.02 eV.", "method": {"r²SCAN+rVV10": "Plane-wave PAW in the DFT code, with a cutoff of 570 eV (the middle of a smooth one), 3 × 3 k-points centred on Γ, Gaussian smearing of 0.15 eV extrapolated to zero, and a dipole correction. Spin is collinear, with a free moment. Each site and saddle is converged to 0.03 eV/Å on DFT's own forces, and each saddle's DFT curvature along its path is negative or nearly zero, unless a doubt says otherwise. Forces had an SCF tolerance of 1e-6 eV an atom, which is looser than the default. Each energy had the default, and the program's search for lower electronic states.", "rev-vdW-DF2": "Converged in the same way in the same cell, with a cutoff of 510 eV. Its points began at r²SCAN+rVV10's, and it had no search of its own for other sites or paths.", "RPBE": "Converged in the same way in the same cell, with a cutoff of 510 eV. Its points began at r²SCAN+rVV10's, and it had no search of its own for other sites or paths.", "search": "The learned potential PET-MAD-S v1.6.0, corrected to this case's 73 r²SCAN+rVV10 points, proposed the structures. From 17 unlike places it found 4 sites and traced 13 paths between sites. Exchange with the surface's atoms isn't covered. Every energy here is DFT's, but which sites a saddle joins, and the stability of each point in other directions, rest on that corrected potential.", "left_out": "The energies have no zero-point or thermal part, and no spin–orbit coupling. The cell is neutral, and the surface has no defects but those named."}, "known_errors": ["Against 87 measured barriers on flat faces, mostly of metals, r²SCAN+rVV10's median error is 26% (0.08 eV), more often too high than too low, which misses our mark of 20%. Between cases that share an adatom or a substrate and differ by over 0.1 eV, it has the right order in 169 of 186 pairs, with a mean error of 47% of the mean difference. The measurements have errors too, and those of different laboratories sometimes differ severalfold. Only 9 of them aren't on metals (Ge(001), Si(001), TiO2(110), graphene), and there the median error is 31% (0.09 eV), or 26% in PBEsol.", "Against 26 measured adsorption energies of metal atoms, nearly all on metals, r²SCAN+rVV10's median error is 26% (0.53 eV; always guessing the measured median gives 15%), and it binds too strongly in 21. That misses our mark of 10%.", "A harder search from other starts, begun on another potential, was made for 19 random cases of this sort (4 slower ones, on the less symmetric faces above all, had not ended, and may do worse). It changed 1 of 18 barriers by over 0.03 eV (+0.12 eV), and 3 more had a value in only one of the searches. Rearranged structures are only met by chance, and it met one over 0.1 eV below the usual search's lowest in 4 of those cases. In one its lowest site was 0.1 eV (3%) lower.", "Thicker or wider slabs of this sort weren't tried with an adatom."], "meanings": "An adsorption energy is from the clean slab and the free atom, and is negative where the atom binds. A barrier for hopping is the highest saddle on the lowest route that was found from the adatom's lowest site to a copy of it, less that site's energy. A structure counts as rearranged, and not as a site, if an atom of the slab has left its place, or if the adatom lies over 2 Å below where it would touch the slab from above (by covalent radii).", "doubts": ["Some of these results are doubtful; see the notes after them."], "energies_eV": {"barrier for hopping, in the easiest direction": {"r²SCAN+rVV10": 1.181, "rev-vdW-DF2": 1.132, "RPBE": 1.07}, "barrier for hopping, in any other direction": {"r²SCAN+rVV10": 1.242, "rev-vdW-DF2": 1.481, "RPBE": 1.239}, "adsorption energy": {"r²SCAN+rVV10": -4.746, "rev-vdW-DF2": -5.072, "RPBE": -4.0}, "adsorption energy in the rearranged structure": {"r²SCAN+rVV10": -5.061}}, "agreement_between_methods": ["The barrier for hopping spans 0.111 eV among these 3 methods, or 10% of their mean size.", "The adsorption energy spans 1.072 eV among these 3 methods, or 23% of their mean size.", "They agree on the sign of each energy that more than one of them gives."], "routes_in_r²SCAN+rVV10": {"barrier for hopping, in the easiest direction": "On the corrected potential the route has 1 move, of 2.7 Å, and advances by (-0.9, 2.6) Å.", "barrier for hopping, in any other direction": "On the corrected potential the route has 3 moves, of 2.0, 1.9 and 3.2 Å, and advances by (6.4, -2.6) Å."}, "sites_and_saddles_in_r²SCAN+rVV10": {"lowest site": {"nearest_neighbours_A": "1 W at 2.36, 1 W at 2.53, 1 W at 2.54, 1 O at 2.61, 1 W at 2.63", "height_over_the_clean_slab's_outermost_atom_A": 0.52, "most_displaced_atom_of_the_slab": "O, by 0.27 Å", "adatom's_Bader_charge_e": -0.3, "adatom's_Hirshfeld_moment_muB": 0.0, "change_in_the_work_function_eV": -0.46, "atoms_around_the_adatom_A": "Re 0.00 0.00 0.00; W 0.94 1.40 -1.66; W -1.05 -1.62 -1.63; W -1.76 1.03 -1.51; O -2.49 -0.70 -0.39; W 1.63 -1.28 -1.61; O 3.22 -0.50 -0.48; O 2.44 2.19 -0.46; O -1.48 -3.27 -0.50; O -3.20 2.01 -0.54; W -0.04 -0.12 -3.87"}, "saddle of the hop in the easiest direction": {"energy_over_the_lowest_site_eV": 1.181, "nearest_neighbours_A": "1 W at 2.31, 1 W at 2.33", "height_over_the_clean_slab's_outermost_atom_A": 0.72, "most_displaced_atom_of_the_slab": "O, by 0.26 Å", "adatom's_Bader_charge_e": -0.26, "adatom's_Hirshfeld_moment_muB": 0.0, "change_in_the_work_function_eV": -0.47, "adatom's_rough_share_of_the_motion_along_the_path": 0.9, "atoms_around_the_adatom_A": "Re 0.00 0.00 0.00; W 1.25 0.19 -1.93; W -1.56 -0.01 -1.73; O -2.21 -1.81 -0.64; O 2.75 1.00 -0.70; W -0.65 -2.57 -1.78; W 0.18 2.66 -1.83; O -3.05 0.94 -0.73; W 2.01 -2.44 -1.85; O 3.48 -1.64 -0.70; O 1.67 3.53 -0.70; W -2.46 2.60 -1.85"}, "saddle of the hop in another direction": {"energy_over_the_lowest_site_eV": 1.242, "nearest_neighbours_A": "1 O at 1.92, 1 W at 2.34", "height_over_the_clean_slab's_outermost_atom_A": 0.87, "most_displaced_atom_of_the_slab": "O, by 1.17 Å, with its neighbours 1 Re at 1.92, 2 W at 2.14 Å", "adatom's_Bader_charge_e": 0.41, "adatom's_Hirshfeld_moment_muB": 2.38, "cell's_moment_muB": 2.35, "change_in_the_work_function_eV": -0.28, "adatom's_rough_share_of_the_motion_along_the_path": 0.94, "atoms_around_the_adatom_A": "Re 0.00 0.00 0.00; O 1.54 1.10 -0.30; W -0.90 -0.18 -2.15; O 1.58 -1.86 -0.77; W 2.06 -0.14 -1.96; W 1.13 2.36 -1.99; W 0.10 -2.66 -2.01; O -0.27 3.35 -0.85; W -1.68 2.42 -2.03; W -3.49 -0.23 -2.03"}, "rearranged structure": {"energy_over_the_lowest_site_eV": -0.315, "nearest_neighbours_A": "1 O at 1.70, 1 O at 2.12, 1 W at 2.51, 1 W at 2.62, 1 W at 2.79, 1 W at 2.93", "height_over_the_clean_slab's_outermost_atom_A": 0.71, "most_displaced_atom_of_the_slab": "O, by 2.23 Å, with its neighbours 1 Re at 1.70 Å", "adatom's_Bader_charge_e": 0.67, "adatom's_Hirshfeld_moment_muB": 0.0, "change_in_the_work_function_eV": 0.46, "atoms_around_the_adatom_A": "Re 0.00 0.00 0.00; O 0.19 -0.86 1.45; O -0.34 2.00 -0.59; W -0.99 -1.26 -1.93; W 1.04 1.32 -2.01; W 1.77 -1.29 -1.73; W -1.84 1.30 -1.87; O 1.38 -3.03 -0.68; W 0.02 -0.02 -4.10"}}, "clean_surface": {"work_function_eV": {"r²SCAN+rVV10": 5.13, "rev-vdW-DF2": 5.33, "RPBE": 5.0}, "top_layer's_d_band_centre_from_the_Fermi_level_eV": {"r²SCAN+rVV10": {"W": -0.15}}}, "free_atom": {"moment_muB": {"r²SCAN+rVV10": 5.0, "rev-vdW-DF2": 5.0, "RPBE": 5.0}}, "notes_on_the_results": {"doubts": ["r²SCAN+rVV10 converged on a lower minimum than the one given, which the search's last paths don't include, so it may have missed a lower site.", "The search met a structure in which the atom has gone beneath the surface, or displaced or reacted with its atoms, and which is 0.32 eV lower in r²SCAN+rVV10. So any barriers are those of a metastable adatom, and the barrier to that structure, which wasn't calculated, may be lower.", "In r²SCAN+rVV10 a path between sites that is lower than the hop leads down into a rearranged structure, on the corrected potential. It wasn't counted as a hop, so the atom may well sink or react before it hops, and no rates are given."]}, "run_times": ["r²SCAN+rVV10 relaxation of a clean slab (72 atoms): 1,171 s on 16 vCPUs (AMD EPYC).", "search for sites and paths on the learned potential PET-MAD-S v1.6.0 (73 atoms): 953 s on 8 vCPUs (AMD EPYC).", "r²SCAN+rVV10 single points that steer the search in the DFT code, 17 runs (73 atoms): 15 to 30 s each on one H100.", "search for sites and paths on the learned potential PET-MAD-S v1.6.0, corrected to the DFT points so far, 5 runs (73 atoms): 523 to 1,710 s each on 8 vCPUs (AMD EPYC, Intel Xeon).", "r²SCAN+rVV10 points that settle a minimum, and its search for lower states, in the DFT code, 4 runs (73 atoms): 65 to 105 s each on one H100.", "r²SCAN+rVV10 points that settle a saddle, and its search for lower states, in the DFT code, 5 runs (73 atoms): 62 to 91 s each on one H100.", "search for sites and paths on the learned potential PET-MAD-S v1.6.0, corrected to the DFT points so far (73 atoms): 1,175 s on 16 vCPUs (AMD EPYC).", "r²SCAN+rVV10 single point of a clean slab, with the search for lower states, in the DFT code (72 atoms): 992 s on 16 vCPUs (AMD EPYC).", "r²SCAN+rVV10 states of a free atom in the DFT code (1 atoms): 43 s on 8 vCPUs (AMD EPYC).", "r²SCAN+rVV10 single points for the adatom's vibrations in the DFT code, 3 runs (73 atoms): 28 to 45 s each on one H100.", "rev-vdW-DF2 relaxation of a clean slab, 2 runs (72 atoms): 103 to 569 s each on 16 vCPUs (AMD EPYC, Intel Xeon).", "rev-vdW-DF2 single point of a clean slab, with the search for lower states, in the DFT code (72 atoms): 304 s on 16 vCPUs (AMD EPYC).", "rev-vdW-DF2 states of a free atom in the DFT code (1 atoms): 25 s on 8 vCPUs (AMD EPYC).", "rev-vdW-DF2 points that settle a saddle, and its search for lower states, in the DFT code, 2 runs (73 atoms): 67 to 75 s each on one H100.", "rev-vdW-DF2 points that settle a minimum, and its search for lower states, in the DFT code (73 atoms): 36 s on one H100.", "RPBE relaxation of a clean slab, 2 runs (72 atoms): 90 to 520 s each on 16 vCPUs (AMD EPYC, Intel Xeon).", "RPBE single point of a clean slab, with the search for lower states, in the DFT code (72 atoms): 565 s on 16 vCPUs (AMD EPYC).", "RPBE states of a free atom in the DFT code (1 atoms): 13 s on 8 vCPUs (AMD EPYC).", "RPBE points that settle a saddle, and its search for lower states, in the DFT code, 2 runs (73 atoms): 57 to 75 s each on one H100.", "RPBE points that settle a minimum, and its search for lower states, in the DFT code (73 atoms): 38 s on one H100."]}